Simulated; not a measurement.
{"formula": "CuS", "space_group": "Cmcm", "property": "Seebeck coefficient against doping and temperature", "of": {"carriers": "electrons"}, "method": {"name": "Boltzmann equation at a constant relaxation time, on r²SCAN's bands with spin–orbit coupling", "program": "The DFT code and BoltzTraP2 26.3.1", "known_error": "In our tests on six undoped semimetals at 300 K, it had the wrong sign in four, and missed the measured coefficients by 9 to 177 μV/K. In later tests with the DFT code on ScAs and WSi₂, whose bands overlap by over 1 eV, it had the right signs, and missed their small coefficients by up to 7 μV/K. Our only test on a doped crystal whose bands overlap by over 0.1 eV in r²SCAN was Cu₃SbSe₄, which is really a semiconductor, and there it missed measured coefficients by up to 340 μV/K. Our checks add no k-points between the lines that a note describes, so a value can occasionally be off by several times what they show, above all where many bands cross near an edge, as in a supercell."}, "notes": ["Each mass is that of one parabolic band with as many electrons and the same conductivity or Seebeck coefficient. Those are of the electrons alone, and count the undoped crystal's own among them. The Seebeck mass is null where no such band was found.", "The values without an axis are for grains of all orientations side by side.", "While one sign of carrier conducts, the coefficient depends on how the relaxation time changes with energy, and not on its length. The second set of values has scattering in proportion to the density of states, which in doped crystals missed measurements by more, nearly always falling short, and sometimes had the wrong sign. Among undoped semimetals it had the measured sign in CoSi, NbP, NbAs, TaAs and ScAs, but on r²SCAN's bands not in Fe₂VAl.", "Doping only moves the Fermi level in the static crystal's bands, which is crude at 10²¹ per cm³. Phonon drag and polarons are left out, and whether the crystal can be so doped or so heated isn't calculated.", "The remaining notes are on the crystal's structure and ground state.", "A real form can lie above another if it is made at high pressure or temperature. DFT can also misrank two forms, as r²SCAN puts rutile above anatase, and hcp Co above bcc."], "caution": "Some of these results are doubtful; see the notes after them.", "structure": {"cell": {"a": 3.76, "b": 6.549, "c": 16.327}, "sites": [["Cu", "4c", 0, 0.1372, 0.25], ["Cu", "8f", 0, 0.1627, 0.6072], ["S", "4c", 0, 0.8055, 0.25], ["S", "8f", 0, 0.4967, 0.5644]], "relaxed_in": "r²SCAN", "starting_structure": "a measured one from the Crystallography Open Database"}, "values": {"net_doping_per_cm3": [1e+18, 1e+19, 1e+20, 1e+21], "seebeck_coefficient_microvolt_per_K": {"300 K": [8, 8, 8, 9], "600 K": [16, 16, 16, 18], "900 K": [24, 24, 24, 27]}, "seebeck_coefficient_with_scattering_by_density_of_states_microvolt_per_K": {"300 K": [2, 2, 2, 3], "600 K": [3, 3, 4, 7], "900 K": [5, 5, 5, 9]}, "seebeck_coefficient_by_axis_microvolt_per_K": {"a": {"300 K": [8, 8, 8, 9], "600 K": [16, 16, 16, 18], "900 K": [24, 24, 24, 27]}, "b": {"300 K": [8, 8, 8, 9], "600 K": [16, 16, 16, 18], "900 K": [23, 23, 24, 27]}, "c": {"300 K": [8, 8, 8, 8], "600 K": [16, 16, 16, 15], "900 K": [28, 28, 28, 25]}}, "conductivity_over_relaxation_time_1e18_per_ohm_m_s": {"300 K": [240, 240, 230, 220], "600 K": [230, 230, 230, 220], "900 K": [230, 230, 230, 220]}, "conductivity_over_relaxation_time_by_axis_1e18_per_ohm_m_s": {"a": {"300 K": [340, 340, 340, 310], "600 K": [340, 340, 330, 310], "900 K": [330, 330, 330, 310]}, "b": {"300 K": [330, 330, 330, 310], "600 K": [330, 330, 330, 310], "900 K": [330, 330, 320, 300]}, "c": {"300 K": [36, 36, 36, 34], "600 K": [36, 36, 36, 34], "900 K": [36, 36, 36, 34]}}, "undoped_seebeck_coefficient_microvolt_per_K": {"300 K": 8, "600 K": 16, "900 K": 24}, "undoped_seebeck_coefficient_with_scattering_by_density_of_states_microvolt_per_K": {"300 K": 2, "600 K": 3, "900 K": 5}, "undoped_seebeck_coefficient_by_axis_microvolt_per_K": {"a": {"300 K": 8, "600 K": 16, "900 K": 24}, "b": {"300 K": 8, "600 K": 16, "900 K": 23}, "c": {"300 K": 8, "600 K": 16, "900 K": 28}}, "undoped_conductivity_over_relaxation_time_1e18_per_ohm_m_s": {"300 K": 240, "600 K": 230, "900 K": 230}, "undoped_conductivity_over_relaxation_time_by_axis_1e18_per_ohm_m_s": {"a": {"300 K": 340, "600 K": 340, "900 K": 330}, "b": {"300 K": 330, "600 K": 330, "900 K": 330}, "c": {"300 K": 36, "600 K": 36, "900 K": 36}}, "undoped_carriers_of_each_sign_per_cm3": {"300 K": 7e+21, "600 K": 7e+21, "900 K": 7e+21}, "fermi_level_above_the_conduction_band_bottom_eV": {"300 K": [0.71, 0.71, 0.71, 0.77], "600 K": [0.71, 0.71, 0.72, 0.77], "900 K": [0.72, 0.72, 0.72, 0.78]}, "conductivity_mass_in_electron_masses": {"300 K": [4.7, 4.7, 4.8, 5.1], "600 K": [4.7, 4.8, 4.8, 5.1], "900 K": [4.8, 4.8, 4.8, 5.2]}, "seebeck_mass_in_electron_masses": {"300 K": [null, null, null, null], "600 K": [null, null, null, null], "900 K": [null, null, null, null]}, "overlap_of_these_bands_eV": 1.72}, "ground_state": {"method": "r²SCAN", "program": "dft", "energy_above_hull_meV_per_atom": 8, "magnetic_order": "none"}, "notes_on_the_results": {"notes": ["The undoped crystal's own electrons and holes change the coefficient by 10 μV/K or more up to 10²¹ per cm³ at 300 K, up to 10²¹ at 600 K and up to 10²¹ at 900 K, and the second set's often at heavier doping and lower temperature too. Those values, of which some even have their sign reversed, hang on the overlap, and on giving electrons and holes the same relaxation time. r²SCAN can close a real gap. HSE06 gives these bands no gap.", "The bands have an overlap of 1.72 eV, against an overlap of 1.73 eV without spin–orbit coupling. A narrow gap or an overlap can change much with the method, and these results with it.", "The sums count the calculated bands' states within 1.2 eV of the band edges, with BoltzTraP2's limit on the Fermi function's argument (fd._FD_XMAX) set to 60. For the second set, our script finds the mean squared velocity at each energy in bins of 0.005 meV, on up to eight randomly shifted k-meshes.", "BoltzTraP2 interpolated the bands from 3,054 k-points that symmetry leaves distinct, and misses further points in and around the overlap by about 3 meV. The crystal's lattice planes lie up to 16.3 Å apart, so each k-point near a band edge was put on a line of 16 across the zone, at right angles to those planes. As a check, the sums were repeated with lines of half as many, and with a Fourier series that is smoother from one line to the next, and on a coarser mesh of the interpolated bands, each time with other random shifts. That changes the given tables of Seebeck coefficients and conductivities by 4% or less, with a coefficient's size taken as at least 86 μV/K and at most 500.", "If the real crystal has a gap, even HSE06 may leave it too narrow or closed, since the structure was relaxed without one, which can move the bonds that set it.", "The undoped values hang on the overlap, and the coefficient above all on the assumption that electrons and holes have the same relaxation time.", "No doping that was calculated gives the coefficient the carriers' own sign, so they have no power factor.", "The remaining notes are on the crystal's structure and ground state.", "The crystal lies 8 meV per atom above another structure of this formula, one from our own calculations in space group R-3m."]}, "run_times": {"this_property": ["r²SCAN+SOC single point with band energies, 15 runs (12 atoms, 363 k-points): from 36 s (bands at 49 k-points) to 4.0 min (bands at 228 k-points) on 16 vCPUs, summing to 28 min.", "BoltzTraP2, band interpolation and Boltzmann transport, 2 runs (12 atoms, 16 bands, 3,054 irreducible k-points): 2.5 to 4.7 min each on 16 vCPUs.", "BoltzTraP2, band interpolation and Boltzmann transport, 2 runs (12 atoms, 16 bands): 2.1 min (2,198 irreducible k-points) and 2.4 min (3,054 irreducible k-points) on 4 vCPUs (AMD EPYC).", "Together these used 9.6 vCPU-hours."]}}